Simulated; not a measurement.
{"material": "amorphous SiO₂/largely crystalline HfO₂ with an oxide layer of 50% Eu and 50% Lu, at 10.9×10¹⁴ cations/cm²", "family": "thinner and thicker dipole layers between amorphous silica and largely crystalline hafnia", "design": {"dopant": "Eu", "codopant": "Lu", "share": 50, "cations": 12}, "added_cations_1e14_per_cm2": {"Eu": 5.44, "Lu": 5.44}, "method": "Learned potentials made this structure. NEP89 quenched the two films, and PET-MAD relaxed them, and then, with every mass set to 25 u, melted the middle of the stack at 5000 K, held it at 3200 K for 4.5 ps, cooled it to 1400 K in 9 ps and then to 100 K, and relaxed it. r²SCAN in VASP at 420 eV (PAW, Γ point, dipole correction) then relaxed it for up to 12 steps, towards 0.12 eV/Å. Atoms tagged 0 stayed where the potentials put them, and those tagged 2 moved as one body. A threshold shift is the vacuum step of a blank, which is the same stack with a layer of HfO₂, less this stack's. The learned potential is poor for open 4f shells, so it melted Y in place of Eu, and only the DFT relaxation tells the two apart. There Eu is trivalent, with its 4f electrons held in the core, so their levels are left out of the gap. Our DFT code has no PAW file of Eu, Gd or Yb with 4f in the core, so VASP calculated these cells. The undoped ones are our DFT code's. The blank's layer has as many cations as this one. What HSE06 adds to the blank is taken from a blank with eight. No cell was tested for whether bonds still join the silica to the hafnia.", "check_against_measurements": "At this dose the method failed its check. With La, Al and Y, mean shifts from the blank were 0.37 V off, where predicting no shift gives 0.29, though the three came out in the measured order. From the stack with no layer, which wasn't the check's zero, they were 0.20 V off. The measured values were interpolated or scaled from other doses, and the other elements and quantities are unchecked at this one. No measured shift was compared for Eu. No measured shift was compared for Lu.", "limits": "There is no silicon channel, gate metal or fixed charge, and the layer was put at the interface by hand. The potentials have no explicit long-range electrostatics. PET-MAD's energies favour large dipoles more than r²SCAN's do, so it probably exaggerates differences between layers. The slab's free faces can set its gap. The melt's height is fixed by an assumed volume for each oxide, which the added thickness mostly repeats.", "note": "This is one small glass. Its step scatters from glass to glass by 0.6 to 1.2 V, depending on the layer, so only the mean of many is a prediction. A state's shares are of its weight inside VASP's PAW spheres, and another division would give other shares.", "zero_of_the_shifts": "The blank only adds HfO₂ to HfO₂, which should shift nothing, yet its vacuum step lies 0.41 ± 0.05 V from that of the stack with no layer, for an unknown cause. So the zero of these shifts is unsure by about that much, and those from the blank were mostly more negative than the measured ones.", "threshold_shift_of_all_cells_V": {"mean": -0.545, "standard_error": 0.083, "cells": 128, "mean_from_the_stack_with_no_layer": -0.135}, "r2SCAN": {"vacuum_step_hafnia_less_silica_eV": 0.708, "slab_gap_eV": 3.431, "highest_filled_state_shares": {"O": 0.89, "Si": 0.0, "Hf": 0.05, "Eu": 0.03, "Lu": 0.03}, "lowest_empty_state_shares": {"O": 0.52, "Si": 0.32, "Hf": 0.0, "Eu": 0.07, "Lu": 0.09}, "threshold_shift_V": -1.737, "largest_force_left_eV_per_angstrom": 0.263, "dopants": {"Eu": {"effective_coordination_number": 5.49, "oxygen_bond_angstrom": 2.331, "share_of_its_oxygens_on_Si": 0.25, "share_of_its_oxygens_on_Hf": 0.54}, "Lu": {"effective_coordination_number": 4.78, "oxygen_bond_angstrom": 2.161, "share_of_its_oxygens_on_Si": 0.35, "share_of_its_oxygens_on_Hf": 0.39}}, "Si_O_Si_bridges": 44, "oxygens_on_one_Si": 8, "O_O_bonds": 0}, "structure_from_the_learned_potentials": {"cell_angstrom": [10.5, 10.5, 31.0], "elements": "O Si O Si O O Si Si O Si O Si O O O O Si O O O O Si Si O O O Si O O O O O Si O O O O Si O O O O Si O O Si Si Si O O O Si O O Si O O O O O O Si Si O O O O O Si Si Si Si O Hf O O Hf O O O Hf Hf O O O Hf O Hf O Hf O O Hf O O O O Hf O O O O O Hf Hf O O Hf Hf O O Hf Hf O Hf O O Hf O O O O O O O O Hf O Hf O Hf O O O O O O Hf O O O Hf Hf Hf Eu O O Eu O O O Eu O O Lu Eu Eu O O O Lu O Lu O Lu Lu O Eu O O O Lu O O", "tags": "001110000111110001010111100110010101011101101011111100110110000000000011112222222112121111212222121111112121222222222121111222211122121211112111111111111111111111111111111111", "positions_angstrom": [[10.264, 2.8, 5.656], [2.263, 7.018, 7.2], [4.056, 2.582, 18.043], [4.944, 5.408, 11.028], [3.554, 6.168, 14.632], [3.798, 2.827, 8.445], [10.419, 5.594, 7.695], [8.931, 3.667, 6.164], [3.517, 6.931, 6.197], [4.085, 4.901, 13.888], [4.826, 3.846, 10.588], [3.953, 2.611, 10.007], [0.611, 3.853, 11.815], [7.607, 6.224, 13.456], [2.628, 7.058, 8.78], [5.298, 7.05, 8.021], [6.586, 6.3, 8.613], [9.174, 8.638, 15.398], [7.691, 7.498, 8.678], [8.678, 4.366, 12.224], [1.378, 5.684, 7.017], [0.434, 0.816, 12.718], [6.033, 0.329, 12.826], [9.21, 2.616, 10.229], [0.608, 0.227, 11.218], [4.754, 1.205, 6.503], [3.985, 2.627, 6.84], [6.254, 10.159, 11.335], [0.108, 10.28, 13.854], [5.816, 10.239, 8.474], [1.142, 0.468, 6.286], [7.463, 5.07, 21.941], [9.658, 3.0, 8.726], [4.237, 8.926, 10.146], [2.437, 2.69, 6.292], [3.486, 9.05, 14.879], [10.167, 6.987, 8.472], [8.907, 6.082, 12.478], [2.553, 2.709, 10.758], [4.448, 0.542, 13.219], [7.506, 3.908, 5.378], [1.75, 8.412, 10.78], [5.238, 10.205, 10.034], [3.308, 9.922, 7.596], [1.694, 1.783, 13.05], [5.055, 7.336, 6.433], [0.649, 9.486, 10.187], [9.07, 7.474, 9.582], [8.842, 6.566, 10.907], [9.634, 1.892, 12.703], [9.636, 8.889, 10.121], [2.012, 3.13, 12.212], [1.452, 8.335, 6.692], [1.031, 9.946, 8.692], [3.112, 7.751, 10.152], [4.547, 1.149, 10.276], [5.306, 8.948, 6.21], [3.713, 6.456, 10.945], [6.905, 1.658, 13.131], [5.923, 6.235, 5.568], [10.247, 4.506, 8.878], [1.723, 9.815, 7.27], [6.281, 4.722, 6.139], [6.855, 5.044, 7.628], [4.933, 3.802, 6.211], [8.547, 2.899, 7.547], [9.44, 5.187, 6.474], [0.447, 2.175, 8.14], [0.943, 2.064, 6.571], [4.836, 10.209, 7.168], [4.532, 10.221, 14.668], [9.661, 3.183, 11.686], [2.086, 2.502, 19.641], [0.689, 9.185, 20.326], [0.605, 6.306, 25.559], [0.6, 8.748, 25.62], [9.354, 2.36, 25.197], [2.35, 6.355, 23.6], [4.1, 6.305, 25.557], [2.352, 1.108, 23.616], [2.351, 7.601, 25.189], [4.014, 3.63, 19.817], [9.651, 7.852, 19.731], [9.351, 9.08, 23.807], [5.864, 7.728, 19.515], [5.854, 2.36, 25.198], [4.172, 10.422, 21.914], [5.842, 1.264, 21.451], [4.753, 5.57, 17.251], [2.417, 6.486, 21.439], [5.848, 6.359, 23.599], [3.869, 9.518, 18.097], [0.604, 4.942, 24.082], [2.352, 3.826, 23.8], [7.602, 8.748, 25.622], [0.602, 3.504, 25.616], [7.518, 10.482, 21.973], [9.351, 7.604, 25.19], [0.505, 2.54, 21.598], [8.056, 9.442, 18.014], [9.228, 5.132, 20.065], [2.458, 5.063, 19.933], [7.611, 2.465, 21.73], [9.442, 6.558, 21.47], [4.102, 10.194, 24.098], [2.339, 7.943, 19.898], [9.354, 6.356, 23.603], [0.595, 4.034, 19.928], [7.603, 10.196, 24.1], [5.853, 3.83, 23.803], [7.603, 1.062, 25.575], [2.352, 2.358, 25.198], [0.602, 10.194, 24.099], [9.356, 3.826, 23.798], [7.605, 4.942, 24.079], [0.605, 1.061, 25.575], [4.1, 8.746, 25.618], [9.32, 1.412, 21.554], [4.103, 1.06, 25.574], [7.864, 3.442, 15.184], [4.194, 7.698, 21.607], [9.171, 2.554, 19.612], [0.676, 10.468, 21.985], [5.853, 9.084, 23.81], [7.605, 3.505, 25.613], [5.852, 1.112, 23.616], [5.851, 7.602, 25.189], [8.13, 6.425, 16.826], [6.332, 6.259, 18.038], [0.325, 4.473, 18.041], [4.102, 4.942, 24.081], [2.351, 9.08, 23.807], [7.633, 7.53, 21.637], [9.353, 1.107, 23.617], [0.64, 7.734, 21.773], [7.6, 6.307, 25.553], [2.418, 10.498, 20.063], [2.227, 1.424, 21.518], [0.651, 5.216, 21.829], [9.445, 10.479, 20.178], [4.101, 3.503, 25.614], [7.543, 3.863, 20.229], [4.078, 9.139, 20.186], [5.831, 6.456, 21.479], [5.728, 2.984, 16.739], [5.21, 5.269, 12.637], [5.918, 2.625, 19.9], [7.671, 9.111, 20.219], [5.847, 7.978, 16.602], [9.832, 2.057, 16.518], [5.803, 10.404, 19.825], [8.52, 1.33, 15.037], [4.706, 0.666, 15.966], [7.206, 1.224, 16.852], [9.204, 0.843, 18.178], [9.866, 8.038, 17.463], [3.478, 7.403, 16.411], [2.938, 4.096, 13.064], [3.989, 2.459, 21.467], [10.19, 6.657, 13.216], [5.964, 9.995, 17.545], [1.212, 7.624, 16.257], [6.847, 3.877, 13.471], [7.246, 4.21, 18.013], [9.105, 4.171, 16.955], [0.503, 8.219, 14.399], [0.526, 10.014, 18.148], [2.555, 0.8, 18.02], [6.219, 9.734, 14.131], [5.802, 5.18, 19.858], [6.215, 5.895, 10.151], [7.391, 7.636, 15.142], [4.126, 5.199, 21.952], [5.06, 3.88, 14.713]]}, "structure_after_r2SCAN": {"cell_angstrom": [10.5, 10.5, 31.0], "elements": "O Si O Si O O Si Si O Si O Si O O O O Si O O O O Si Si O O O Si O O O O O Si O O O O Si O O O O Si O O Si Si Si O O O Si O O Si O O O O O O Si Si O O O O O Si Si Si Si O Hf O O Hf O O O Hf Hf O O O Hf O Hf O Hf O O Hf O O O O Hf O O O O O Hf Hf O O Hf Hf O O Hf Hf O Hf O O Hf O O O O O O O O Hf O Hf O Hf O O O O O O Hf O O O Hf Hf Hf Eu O O Eu O O O Eu O O Lu Eu Eu O O O Lu O Lu O Lu Lu O Eu O O O Lu O O", "tags": "001110000111110001010111100110010101011101101011111100110110000000000011112222222112121111212222121111112121222222222121111222211122121211112111111111111111111111111111111111", "positions_angstrom": [[10.264, 2.8, 5.656], [2.263, 7.018, 7.2], [3.875, 2.438, 17.897], [4.95, 5.383, 11.018], [3.529, 6.118, 14.468], [3.798, 2.827, 8.445], [10.419, 5.594, 7.695], [8.931, 3.667, 6.164], [3.517, 6.931, 6.197], [4.112, 4.831, 13.809], [4.79, 3.836, 10.559], [3.951, 2.58, 10.004], [0.611, 3.772, 11.763], [7.638, 6.135, 13.384], [2.628, 7.058, 8.78], [5.298, 7.05, 8.021], [6.586, 6.3, 8.613], [9.14, 8.451, 15.181], [7.691, 7.498, 8.678], [8.672, 4.292, 12.15], [1.378, 5.684, 7.017], [0.434, 0.764, 12.695], [5.934, 0.265, 12.765], [9.185, 2.561, 10.192], [0.645, 0.221, 11.185], [4.754, 1.205, 6.503], [3.985, 2.627, 6.84], [6.24, 10.058, 11.302], [0.074, 10.188, 13.78], [5.816, 10.239, 8.474], [1.142, 0.468, 6.286], [7.303, 4.721, 21.698], [9.658, 3.0, 8.726], [4.193, 8.925, 10.107], [2.437, 2.69, 6.292], [3.277, 8.978, 14.722], [10.167, 6.987, 8.472], [8.923, 5.992, 12.405], [2.542, 2.584, 10.742], [4.331, 0.453, 13.094], [7.506, 3.908, 5.378], [1.727, 8.374, 10.782], [5.227, 10.174, 10.022], [3.308, 9.922, 7.596], [1.665, 1.745, 13.078], [5.055, 7.336, 6.433], [0.65, 9.467, 10.184], [9.067, 7.465, 9.579], [8.807, 6.51, 10.848], [9.614, 1.805, 12.64], [9.634, 8.876, 10.125], [2.009, 3.053, 12.186], [1.452, 8.335, 6.692], [1.031, 9.946, 8.692], [3.1, 7.728, 10.167], [4.602, 1.143, 10.262], [5.306, 8.948, 6.21], [3.724, 6.443, 10.942], [6.805, 1.597, 13.027], [5.923, 6.235, 5.568], [10.247, 4.506, 8.878], [1.723, 9.815, 7.27], [6.281, 4.722, 6.139], [6.855, 5.044, 7.628], [4.933, 3.802, 6.211], [8.547, 2.899, 7.547], [9.44, 5.187, 6.474], [0.447, 2.175, 8.14], [0.943, 2.064, 6.571], [4.836, 10.209, 7.168], [4.362, 10.119, 14.545], [9.659, 3.107, 11.653], [1.956, 2.254, 19.468], [0.618, 8.914, 20.078], [0.505, 5.966, 25.29], [0.5, 8.408, 25.352], [9.254, 2.02, 24.929], [2.25, 6.015, 23.331], [4.0, 5.965, 25.288], [2.252, 0.767, 23.347], [2.25, 7.261, 24.92], [3.899, 3.404, 19.726], [9.56, 7.571, 19.561], [9.251, 8.74, 23.538], [5.711, 7.47, 19.292], [5.753, 2.019, 24.929], [4.109, 10.082, 21.66], [5.725, 0.974, 21.207], [4.68, 5.322, 17.041], [2.317, 6.22, 21.198], [5.748, 6.019, 23.331], [3.785, 9.231, 17.863], [0.504, 4.602, 23.813], [2.251, 3.485, 23.532], [7.502, 8.408, 25.354], [0.502, 3.164, 25.348], [7.408, 10.194, 21.738], [9.251, 7.263, 24.922], [0.36, 2.254, 21.358], [7.947, 9.133, 17.747], [9.121, 4.839, 19.865], [2.342, 4.815, 19.709], [7.523, 2.149, 21.422], [9.377, 6.266, 21.244], [4.002, 9.854, 23.83], [2.253, 7.668, 19.637], [9.254, 6.015, 23.335], [0.51, 3.781, 19.706], [7.503, 9.856, 23.832], [5.753, 3.49, 23.534], [7.503, 0.722, 25.306], [2.252, 2.017, 24.93], [0.502, 9.854, 23.83], [9.255, 3.486, 23.53], [7.505, 4.602, 23.811], [0.505, 0.72, 25.306], [4.0, 8.406, 25.35], [9.21, 1.124, 21.329], [4.003, 0.72, 25.305], [7.968, 3.215, 15.051], [4.077, 7.375, 21.364], [9.069, 2.315, 19.22], [0.587, 10.168, 21.729], [5.753, 8.744, 23.542], [7.505, 3.164, 25.344], [5.752, 0.771, 23.347], [5.751, 7.262, 24.92], [7.996, 6.218, 16.642], [6.232, 6.013, 17.84], [0.262, 4.364, 17.84], [4.001, 4.601, 23.813], [2.251, 8.74, 23.539], [7.535, 7.165, 21.406], [9.253, 0.766, 23.349], [0.578, 7.439, 21.525], [7.5, 5.967, 25.284], [2.335, 10.228, 19.826], [2.09, 1.133, 21.284], [0.555, 4.918, 21.575], [9.362, 10.215, 19.948], [4.001, 3.163, 25.346], [7.429, 3.59, 19.983], [3.985, 8.846, 19.956], [5.726, 6.146, 21.254], [5.592, 2.778, 16.645], [5.258, 5.22, 12.6], [5.771, 2.391, 19.694], [7.559, 8.802, 20.008], [5.747, 7.781, 16.415], [9.852, 1.68, 16.384], [5.684, 10.169, 19.554], [8.478, 0.994, 14.862], [4.529, 0.535, 15.867], [7.14, 0.97, 16.695], [9.125, 0.46, 17.966], [9.807, 7.609, 17.291], [3.384, 7.247, 16.373], [2.981, 4.016, 12.968], [3.869, 2.117, 21.271], [10.269, 6.537, 13.04], [5.878, 9.758, 17.351], [1.148, 7.398, 16.041], [6.895, 3.776, 13.464], [7.15, 4.006, 17.832], [9.069, 3.654, 16.948], [0.5, 8.107, 14.25], [0.428, 9.681, 17.971], [2.447, 0.584, 17.742], [6.086, 9.681, 14.071], [5.695, 4.925, 19.619], [6.21, 5.87, 10.129], [7.35, 7.472, 15.055], [4.028, 4.841, 21.661], [5.078, 3.791, 14.605]]}, "run_times": ["melt and quench of 2 cells with the learned potential PET-MAD, 64 runs (174 atoms): 2,977 to 5,186 s each on 4 vCPUs (AMD EPYC, Intel Xeon).", "r²SCAN relaxation in VASP, 128 runs (174 atoms): 2,202 to 7,858 s each on 16 vCPUs (AMD EPYC, Intel Xeon).", "HSE06 single point in VASP, 4 runs (174 atoms): 1,638 to 2,605 s each on 16 vCPUs (AMD EPYC, Intel Xeon)."]}